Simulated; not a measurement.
{"formula": "Li4InAsO6", "space_group": "C2", "property": "point defect", "of": {"defect": "interstitial H"}, "method": {"name": "HSE06 supercell at one k-point, with the atoms held where r²SCAN left them after a search in PBEsol, and corrected for its size", "program": "VASP 6.6.1, with our DFT code for the band gap and the permittivities, and pydefect 0.10.1 for the correction"}, "notes": ["Charges from +1 to −1 were calculated, in a supercell of 96 atoms whose images lie 10.2 Å apart. There, at one mean-value k-point, away from Γ, VASP relaxed eleven defect structures with PBEsol, and then, with r²SCAN, the best at each charge that the defect held. A relaxation stops, often at its first step in the second functional, once it is predicted to gain under 4 meV more in the first or 8 meV in the second, and that gain is counted. One that runs out of steps may have up to 50 meV left. The size correction (after Kumagai and Oba) uses a static permittivity of 12.1 to 18.3 by axis.", "Only its likeliest places were calculated, so a lower one may have been missed. Only the nearest neighbours are listed, so longer bonds may be left out.", "The remaining notes are on the crystal's structure and ground state.", "The gap in r²SCAN is typically 20 to 30% too narrow, by our tests."], "caution": "Some of these results are doubtful; see the notes after them.", "structure": {"cell": {"a": 5.172, "b": 9.079, "c": 5.083, "beta": 109.05}, "sites": [["Li", "2a", 0, 0, 0], ["Li", "2a", 0, 0.2927, 0], ["Li", "2a", 0, 0.6666, 0], ["Li", "2b", 0, 0.819, 0.5], ["In", "2b", 0, 0.4836, 0.5], ["As", "2b", 0, 0.152, 0.5], ["O", "4c", 0.218, 0.0094, 0.729], ["O", "4c", 0.2222, 0.1524, 0.2791], ["O", "4c", 0.2166, 0.2977, 0.7289]], "relaxed_in": "r²SCAN", "starting_structure": "a calculated one from the Open Quantum Materials Database"}, "values": {"host_band_gap_eV": 4.89, "stable_charges": [1, -1], "transition_levels": [{"charges": "+1/-1", "above_valence_band_eV": 3.74, "below_conduction_band_eV": 1.15}]}, "ground_state": {"method": "r²SCAN", "program": "our DFT code", "energy_above_hull_meV_per_atom": 89, "magnetic_order": "none"}, "notes_on_the_results": {"notes": ["VASP then ran HSE06 on four of the defect's structures and on the perfect cell, with the atoms held. Those are the states that were stable in r²SCAN or might become so, and the hybrid hasn't tested any other charge. The valence-band top is the perfect cell's highest level, moved by r²SCAN's step from its k-point to the true top, and the gap of 4.9 eV is HSE06's by our DFT code.", "As the Fermi level rises through the gap, the defect's charge goes from +1 to −1. (+1/−1) lies 3.74 eV above the valence-band top and 1.15 eV below the conduction-band bottom. It takes more than one electron at once (negative U), and there the charge 0 lies 0.44 eV higher.", "Counting from the valence-band top, the study from r²SCAN's energies, in the same gap, has (+1/−1) at 3.68 eV.", "At a charge of +1, it has 1 O at 0.99 Å. At a charge of −1, it has 1 O at 0.97 Å.", "In r²SCAN the lowest state at a charge of −1 came from the proton's own structure, and lies 0.14 eV below the best from the other starting structures. From +1 to that state the H stays bonded to O, and one As–O bond lengthens from 2.06 to 2.70 Å.", "HSE06 often makes so wide a gap too narrow, by a few tenths of an eV or, in the widest, by over 2 eV, so levels may lie further from one edge or both than is given, and one just inside the true gap may be missed."], "on_the_method": {"known_error": "This sort of defect wasn't checked systematically, but donors' levels deeper than 0.1 eV were 0.3 eV from measured ones on average, and anion vacancies' 0.5 eV."}}, "run_times": {"this_property": ["Our DFT code, r²SCAN single point (12 atoms, 100 k-points): 17 s on 4 vCPUs (Intel Xeon).", "Our DFT code, HSE06 single point with band energies (12 atoms, 48 k-points, bands at 1 k-point): 2.2 min on 16 vCPUs (Intel Xeon).", "Our DFT code, r²SCAN single point with band energies (12 atoms, 192 k-points, bands at 4 k-points): 28 s on 4 vCPUs (Intel Xeon).", "Our DFT code, r²SCAN DFPT Γ-point phonons, permittivity and Born charges with their ground state (12 atoms, 100 k-points, further k-points of its own for the field's response): 37 s on 16 vCPUs (Intel Xeon).", "pydefect, finite-size charge corrections, 15 runs: 2 s each on 4 vCPUs (AMD EPYC), summing to 30 s.", "Its runs, timed or not, include those on the perfect crystal, and the semilocal search for the defect's structures."]}}